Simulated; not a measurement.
{"formula": "Cu2O", "space_group": "Cmcm", "property": "shifts of the vibrations at Γ with pressure", "method": {"name": "harmonic modes at Γ, from force constants by perturbation theory in r²SCAN, in cells with 2% less and more volume, with the shape and atoms relaxed", "program": "The DFT code, with our own scripts for the modes and their slopes", "known_error": "In our tests on 14 insulators without moments, half of 62 measured slopes, all under 10 cm⁻¹ per GPa, were met within 0.4, and nine in ten within 1.1."}, "notes": ["A Grüneisen parameter is −d ln ν/d ln V, and a slope is that times the frequency over the bulk modulus, both at zero pressure and 0 K.", "Under 50 cm⁻¹ neither a Grüneisen parameter nor a slope counts as a value, since a small error in the forces can change them much.", "In our tests, two codes' Grüneisen parameters differed by up to 0.15 for lines above 170 cm⁻¹, and mostly by up to 0.4 for those from 90 to 150, and none under 90 was compared. For a line near 90 cm⁻¹ that pressure softens fast, they were −5.9 and −4.4.", "Polar modes are taken at their transverse frequencies.", "Wavevectors q are in the reciprocal axes of the conventional cell. After ≡ comes the shortest equivalent one.", "The remaining notes are on the crystal's structure and ground state.", "r²SCAN binds monovalent Cu in oxides too weakly against divalent Cu and the metal, by about 0.1 eV for each Cu atom in our test against measurement. So it makes Cu₂O unstable against CuO and Cu, though the real one is stable.", "r²SCAN puts Cu's and Ag's filled d levels too high, so such a compound's gap is typically 0.8 to 1.5 eV too narrow, and can close."], "caution": "Some of these results are doubtful; see the notes after them.", "values": {"highest_mode_slope_cm-1_per_GPa": 6.3, "highest_mode_gruneisen_parameter": 0.58, "least_gruneisen_parameter_of_modes_from_50_cm-1": -0.63, "modes": [{"frequency_cm-1": 50, "symmetry": "B1g", "allowed_in": "Raman", "gruneisen_parameter": null, "slope_cm-1_per_GPa": null, "kinetic_energy_and_motion": "Cu 79%, O 21%"}, {"frequency_cm-1": 96, "symmetry": "Ag", "allowed_in": "Raman", "gruneisen_parameter": 2.0, "slope_cm-1_per_GPa": 3.1, "kinetic_energy_and_motion": "Cu 100%"}, {"frequency_cm-1": 98, "symmetry": "B3g", "allowed_in": "Raman", "gruneisen_parameter": 1.3, "slope_cm-1_per_GPa": 2.0, "kinetic_energy_and_motion": "Cu 100%"}, {"frequency_cm-1": 113, "symmetry": "B1u", "allowed_in": "infrared", "gruneisen_parameter": 3.0, "slope_cm-1_per_GPa": 5.5, "kinetic_energy_and_motion": "Cu 99%"}, {"frequency_cm-1": 121, "symmetry": "Au", "allowed_in": "neither Raman nor infrared", "gruneisen_parameter": -0.1, "slope_cm-1_per_GPa": -0.2, "kinetic_energy_and_motion": "Cu 100%"}, {"frequency_cm-1": 122, "symmetry": "B2u", "allowed_in": "infrared", "gruneisen_parameter": 3.7, "slope_cm-1_per_GPa": 7.1, "kinetic_energy_and_motion": "Cu 98%"}, {"frequency_cm-1": 140, "symmetry": "B1u", "allowed_in": "infrared", "gruneisen_parameter": 0.0, "slope_cm-1_per_GPa": -0.1, "kinetic_energy_and_motion": "Cu 87%"}, {"frequency_cm-1": 154, "symmetry": "B3u", "allowed_in": "infrared", "gruneisen_parameter": 0.2, "slope_cm-1_per_GPa": 0.6, "kinetic_energy_and_motion": "Cu 93%"}, {"frequency_cm-1": 181, "symmetry": "B2u", "allowed_in": "infrared", "gruneisen_parameter": -0.63, "slope_cm-1_per_GPa": -1.8, "kinetic_energy_and_motion": "Cu 78%, O 22%"}, {"frequency_cm-1": 401, "symmetry": "Ag", "allowed_in": "Raman", "gruneisen_parameter": 0.54, "slope_cm-1_per_GPa": 3.5, "kinetic_energy_and_motion": "O 100%"}, {"frequency_cm-1": 497, "symmetry": "B3g", "allowed_in": "Raman", "gruneisen_parameter": -0.2, "slope_cm-1_per_GPa": -1.6, "kinetic_energy_and_motion": "O 100%; stretches Cu–O"}, {"frequency_cm-1": 524, "symmetry": "B2u", "allowed_in": "infrared", "gruneisen_parameter": 0.54, "slope_cm-1_per_GPa": 4.5, "kinetic_energy_and_motion": "O 66%, Cu 34%; stretches Cu–O"}, {"frequency_cm-1": 591, "symmetry": "B1u", "allowed_in": "infrared", "gruneisen_parameter": 0.01, "slope_cm-1_per_GPa": 0.1, "kinetic_energy_and_motion": "O 74%, Cu 26%; stretches Cu–O"}, {"frequency_cm-1": 653, "symmetry": "B1g", "allowed_in": "Raman", "gruneisen_parameter": 0.66, "slope_cm-1_per_GPa": 6.8, "kinetic_energy_and_motion": "O 79%, Cu 21%; stretches Cu–O"}, {"frequency_cm-1": 671, "symmetry": "B3u", "allowed_in": "infrared", "gruneisen_parameter": 0.58, "slope_cm-1_per_GPa": 6.3, "kinetic_energy_and_motion": "O 82%, Cu 18%; stretches Cu–O"}], "bulk_modulus_GPa": 63, "percent_change_of_axes_for_1_percent_of_volume": {"a": 0.03, "b": 0.52, "c": 0.45}}, "measured": ["Measured on Cu2O (Pn-3m): bulk modulus 111.96 GPa (298 K, adiabatic).", "Measured on Cu2O (cubic cuprite-type, Pn-3m): bulk modulus 114.4 GPa.", "Measured on Cu2O (cuprite, Pn-3m): bulk modulus 110 GPa (300 K, adiabatic)."], "structure": {"cell": {"a": 3.692, "b": 7.215, "c": 5.888}, "sites": [["Cu", "4a", 0, 0, 0], ["Cu", "4c", 0, 0.311, 0.25], ["O", "4c", 0, 0.8437, 0.25]], "relaxed_in": "r²SCAN", "starting_structure": "a calculated one from the Open Quantum Materials Database"}, "ground_state": {"method": "r²SCAN", "program": "dft", "energy_above_hull_meV_per_atom": 120, "magnetic_order": "none"}, "notes_on_the_results": {"notes": ["Its harmonic spectrum, by frozen waves, has a mode of 23i cm⁻¹ at the zone-boundary point q = (1, 0, 0) ≡ (0, 1, 0), so the crystal may distort at 0 K, and all of this is for the undistorted structure.", "The remaining notes are on the crystal's structure and ground state.", "Another structure of this formula, a measured one (COD 9007497) in space group Pn-3m, lies 93 meV per atom below the crystal."]}, "run_times": {"this_property": ["r²SCAN relaxation in a fixed cell, 8 runs (6 atoms, 480 k-points): from 9 s (1 step) to 18 s (4 steps) on 4 vCPUs (AMD EPYC), summing to 1.9 min.", "r²SCAN DFPT Γ-point phonons with their ground state, 4 runs (6 atoms): from 20 s (400 k-points) to 49 s (1,296 k-points) on 16 vCPUs (AMD EPYC), summing to 2.8 min.", "Together these used 51 vCPU-minutes."]}}